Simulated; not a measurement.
{"material": "amorphous SiO₂/largely crystalline HfO₂ with an oxide layer of 75% Li and 25% Y", "family": "dipole layers between amorphous silica and largely crystalline hafnia", "design": {"dopant": "Y", "codopant": "Li", "share": 75}, "added_cations_1e14_per_cm2": {"Li": 5.44, "Y": 1.81}, "method": "Learned potentials made this structure. NEP89 quenched the two films, and PET-MAD relaxed them, and then, with every mass set to 25 u, melted the middle of the stack at 5000 K, held it at 3200 K for 4.5 ps, cooled it to 1400 K in 9 ps and then to 100 K, and relaxed it. r²SCAN at 500 eV (PAW, Γ point, dipole correction) then relaxed it for up to 12 steps, towards 0.12 eV/Å. Atoms tagged 0 stayed where the potentials put them, and those tagged 2 moved as one body. The undoped stacks' and crystalline oxides' values were calculated beforehand in the DFT code, with the same PAW files. A threshold shift is the vacuum step of a blank, which is the same stack with a layer of HfO₂, less this stack's.", "check_against_measurements": "This method missed its check: for six elements, differences between mean shifts were 0.32 V off, where 0.25 was allowed and predicting no change gives 0.44. That supports a large change's direction, and not its size. The other quantities are unchecked. No measured shift was compared for Li. Measured with Y alone, in other stacks: −0.14 V for 0.1 nm of its oxide, and −0.22 V for 0.7 nm (Zheng et al., IEEE Transactions on Electron Devices, 2022).", "limits": "There is no silicon channel, gate metal or fixed charge, and the layer was put at the interface by hand. The potentials have no explicit long-range electrostatics. PET-MAD's energies favour large dipoles more than r²SCAN's do, so it probably exaggerates differences between layers. The slab's free faces can set its gap. The melt's height is fixed by an assumed volume for each oxide, which the added thickness mostly repeats.", "note": "This is one small glass. Its step scatters from glass to glass by 0.6 to 1.2 V, depending on the layer, so only the mean of many is a prediction. A state's shares are as the DFT code divides it among the atoms, and another division would give other shares.", "zero_of_the_shifts": "The blank only adds HfO₂ to HfO₂, which should shift nothing, yet its vacuum step lies 0.26 ± 0.05 V from that of the stack with no layer, for an unknown cause. So the zero of these shifts is unsure by about that much, and those from the blank were mostly more negative than the measured ones.", "threshold_shift_of_all_cells_V": {"mean": -0.751, "standard_error": 0.082, "cells": 127, "mean_from_the_stack_with_no_layer": -0.49}, "r2SCAN": {"vacuum_step_hafnia_less_silica_eV": -0.685, "slab_gap_eV": 4.494, "highest_filled_state_shares": {"O": 0.95, "Si": 0.01, "Hf": 0.04, "Li": 0.0, "Y": 0.0}, "lowest_empty_state_shares": {"O": 0.4, "Si": 0.0, "Hf": 0.6, "Li": 0.0, "Y": 0.0}, "threshold_shift_V": -0.544, "largest_force_left_eV_per_angstrom": 0.094, "dopants": {"Li": {"effective_coordination_number": 3.45, "oxygen_bond_angstrom": 1.976, "share_of_its_oxygens_on_Si": 0.75, "share_of_its_oxygens_on_Hf": 0.5}, "Y": {"effective_coordination_number": 5.27, "oxygen_bond_angstrom": 2.249, "share_of_its_oxygens_on_Si": 0.5, "share_of_its_oxygens_on_Hf": 0.5}}, "Si_O_Si_bridges": 41, "oxygens_on_one_Si": 14, "O_O_bonds": 0}, "structure_from_the_learned_potentials": {"cell_angstrom": [10.5, 10.5, 27.0], "elements": "O Si O O Si Si O O O O O Si O Si O Si O O Si O O O O Si Si O Si O Si O Si O O O Si Si O O Si O O O Si O Si O Si Si Si O O O Si Si O O O Si O O O O O O O Si O O O O O O O O O Hf Hf O O O O O O O O Hf O O O O O O O Hf O O O O O O Hf Hf O O O O Hf O Hf Hf O O O Hf Hf O O O O Hf O O O Hf O Hf O O O Hf Hf Hf O Hf O Hf O Hf Hf Hf Hf O O Hf O O Li Li Y O O O Li O Y Li Li Li", "tags": "10000011001001100010110110111100101010111001000100110000111000100000101021221112222212211222121221111221111112211112122111212222222222111122111111111111111111", "positions_angstrom": [[8.558, 9.501, 9.492], [5.124, 1.172, 6.091], [5.323, 3.706, 8.429], [8.865, 1.651, 5.794], [7.66, 2.62, 6.313], [10.136, 1.412, 6.764], [7.754, 1.392, 12.188], [3.569, 0.546, 10.224], [8.237, 4.099, 6.061], [4.528, 6.225, 8.435], [0.616, 5.057, 18.311], [8.641, 9.618, 7.921], [7.549, 8.554, 5.07], [3.455, 1.163, 11.705], [2.794, 2.684, 11.728], [0.167, 6.698, 8.455], [8.772, 8.165, 7.219], [3.753, 8.69, 8.896], [2.804, 9.949, 9.271], [9.89, 0.076, 7.643], [9.578, 4.217, 10.04], [6.192, 3.532, 12.355], [0.75, 8.021, 7.659], [7.859, 6.353, 13.145], [1.286, 6.797, 14.53], [2.434, 0.303, 7.955], [5.886, 7.938, 11.454], [6.639, 6.605, 12.076], [2.189, 3.753, 10.657], [3.35, 4.498, 9.875], [5.025, 7.752, 8.48], [9.002, 6.321, 5.251], [6.243, 1.798, 10.151], [10.246, 2.674, 7.793], [9.371, 1.177, 12.002], [6.013, 2.256, 8.626], [9.674, 10.114, 12.04], [3.163, 4.462, 7.032], [10.245, 2.849, 9.432], [1.134, 4.768, 11.464], [6.828, 9.182, 11.814], [3.552, 1.296, 5.711], [1.809, 5.321, 6.73], [2.768, 0.186, 12.801], [9.44, 5.14, 6.279], [1.423, 5.681, 8.283], [2.34, 0.419, 6.345], [10.143, 5.426, 11.002], [8.935, 7.883, 5.611], [7.305, 10.165, 7.197], [1.591, 9.405, 10.177], [10.192, 2.011, 13.153], [4.047, 4.688, 8.424], [1.264, 8.144, 6.11], [5.156, 1.198, 7.729], [0.493, 4.634, 6.009], [6.02, 7.91, 9.756], [6.326, 2.061, 11.804], [9.728, 1.647, 10.412], [9.471, 5.82, 7.757], [0.996, 1.225, 5.94], [10.416, 8.448, 5.206], [9.172, 5.894, 12.191], [2.024, 6.709, 5.863], [6.22, 2.295, 5.601], [6.49, 9.203, 6.148], [7.465, 2.416, 7.917], [5.609, 8.139, 7.004], [10.361, 6.773, 10.055], [2.268, 9.375, 5.823], [1.347, 2.885, 9.62], [5.518, 10.246, 5.414], [4.647, 5.002, 21.88], [0.589, 8.58, 18.204], [7.132, 10.251, 20.113], [8.607, 3.252, 21.5], [9.866, 6.645, 17.709], [5.88, 8.481, 18.292], [2.16, 2.353, 14.435], [1.882, 3.248, 20.114], [4.65, 8.5, 21.877], [7.129, 3.252, 20.117], [9.854, 3.26, 19.912], [4.65, 1.501, 21.877], [0.82, 7.457, 13.154], [6.017, 5.002, 20.407], [4.607, 10.253, 19.92], [8.047, 0.642, 17.824], [7.578, 5.154, 14.158], [1.882, 6.748, 20.116], [2.207, 1.496, 21.927], [9.902, 1.503, 21.866], [8.094, 10.252, 15.099], [0.768, 4.999, 20.399], [4.332, 7.967, 11.924], [7.461, 8.502, 21.928], [2.206, 4.996, 21.929], [1.56, 5.218, 14.406], [9.107, 2.293, 16.008], [5.523, 1.421, 18.226], [1.878, 8.784, 16.559], [0.772, 8.497, 20.397], [4.603, 6.754, 19.922], [5.913, 5.13, 18.358], [0.465, 10.355, 16.03], [3.151, 10.351, 16.408], [7.247, 1.292, 16.123], [5.807, 10.118, 16.131], [7.252, 8.52, 15.818], [0.772, 1.498, 20.396], [7.462, 1.5, 21.927], [5.662, 7.176, 15.963], [8.632, 8.275, 17.228], [9.766, 10.306, 17.814], [5.037, 3.375, 17.748], [2.207, 8.499, 21.928], [0.477, 7.125, 15.957], [7.131, 6.751, 20.118], [1.884, 10.249, 20.111], [9.935, 3.454, 17.713], [8.01, 7.707, 14.062], [6.529, 3.331, 16.423], [9.9, 5.004, 21.873], [0.312, 1.688, 15.097], [9.902, 8.5, 21.868], [8.608, 6.75, 21.501], [4.602, 3.257, 19.922], [9.855, 6.752, 19.912], [7.46, 5.001, 21.93], [3.352, 3.247, 21.506], [8.608, 10.25, 21.498], [6.019, 1.501, 20.406], [9.858, 10.252, 19.912], [3.354, 10.247, 21.503], [8.8, 5.083, 17.31], [6.108, 3.875, 14.393], [3.606, 5.039, 17.22], [4.794, 6.708, 17.72], [3.354, 6.747, 21.506], [6.02, 8.502, 20.405], [4.662, 10.028, 17.793], [0.87, 3.289, 16.323], [3.857, 2.531, 16.372], [2.701, 4.043, 15.67], [2.652, 7.701, 14.932], [6.006, 1.838, 14.517], [4.401, 6.682, 14.573], [10.305, 10.155, 10.109], [3.996, 1.007, 14.733], [0.262, 1.502, 18.293], [3.355, 8.229, 17.782], [4.971, 1.236, 12.287], [6.908, 10.092, 10.194], [4.335, 4.687, 14.529], [2.28, 8.636, 12.131], [8.062, 9.663, 13.257], [1.31, 3.639, 13.163], [8.657, 8.742, 11.16]]}, "structure_after_r2SCAN": {"cell_angstrom": [10.5, 10.5, 27.0], "elements": "O Si O O Si Si O O O O O Si O Si O Si O O Si O O O O Si Si O Si O Si O Si O O O Si Si O O Si O O O Si O Si O Si Si Si O O O Si Si O O O Si O O O O O O O Si O O O O O O O O O Hf Hf O O O O O O O O Hf O O O O O O O Hf O O O O O O Hf Hf O O O O Hf O Hf Hf O O O Hf Hf O O O O Hf O O O Hf O Hf O O O Hf Hf Hf O Hf O Hf O Hf Hf Hf Hf O O Hf O O Li Li Y O O O Li O Y Li Li Li", "tags": "10000011001001100010110110111100101010111001000100110000111000100000101021221112222212211222121221111221111112211112122111212222222222111122111111111111111111", "positions_angstrom": [[8.577, 9.488, 9.487], [5.124, 1.172, 6.091], [5.323, 3.706, 8.429], [8.865, 1.651, 5.794], [7.66, 2.62, 6.313], [10.136, 1.412, 6.764], [7.857, 1.356, 12.088], [3.636, 0.553, 10.181], [8.237, 4.099, 6.061], [4.528, 6.225, 8.435], [0.891, 5.001, 18.107], [8.641, 9.618, 7.921], [7.549, 8.554, 5.07], [3.507, 1.143, 11.671], [2.818, 2.645, 11.673], [0.167, 6.698, 8.455], [8.772, 8.165, 7.219], [3.753, 8.69, 8.896], [2.827, 9.96, 9.267], [9.89, 0.076, 7.643], [9.64, 4.2, 10.01], [6.345, 3.544, 12.233], [0.75, 8.021, 7.659], [7.972, 6.319, 13.098], [1.457, 6.719, 14.344], [2.434, 0.303, 7.955], [5.972, 7.893, 11.432], [6.744, 6.565, 12.036], [2.232, 3.729, 10.619], [3.389, 4.515, 9.885], [5.025, 7.752, 8.48], [9.002, 6.321, 5.251], [6.279, 1.756, 10.124], [10.246, 2.674, 7.793], [9.472, 1.134, 11.949], [6.013, 2.256, 8.626], [9.763, 10.07, 11.984], [3.163, 4.462, 7.032], [10.31, 2.838, 9.415], [1.188, 4.735, 11.421], [6.895, 9.148, 11.797], [3.552, 1.296, 5.711], [1.809, 5.321, 6.73], [2.878, 0.117, 12.748], [9.44, 5.14, 6.279], [1.423, 5.681, 8.283], [2.34, 0.419, 6.345], [10.214, 5.402, 10.971], [8.935, 7.883, 5.611], [7.305, 10.165, 7.197], [1.633, 9.419, 10.185], [10.327, 1.972, 13.067], [4.047, 4.688, 8.424], [1.264, 8.144, 6.11], [5.156, 1.198, 7.729], [0.493, 4.634, 6.009], [6.041, 7.898, 9.738], [6.423, 2.041, 11.769], [9.836, 1.611, 10.37], [9.471, 5.82, 7.757], [0.996, 1.225, 5.94], [10.416, 8.448, 5.206], [9.246, 5.824, 12.154], [2.024, 6.709, 5.863], [6.22, 2.295, 5.601], [6.49, 9.203, 6.148], [7.465, 2.416, 7.917], [5.609, 8.139, 7.004], [10.388, 6.773, 10.05], [2.268, 9.375, 5.823], [1.418, 2.889, 9.542], [5.518, 10.246, 5.414], [4.92, 4.948, 21.672], [0.855, 8.529, 18.002], [7.404, 10.197, 19.905], [8.879, 3.198, 21.292], [10.107, 6.569, 17.528], [6.15, 8.433, 18.044], [2.39, 2.273, 14.294], [2.154, 3.194, 19.906], [4.922, 8.446, 21.669], [7.401, 3.198, 19.909], [10.127, 3.206, 19.704], [4.922, 1.447, 21.67], [0.892, 7.324, 12.982], [6.289, 4.948, 20.199], [4.88, 10.199, 19.712], [8.231, 0.39, 17.605], [7.745, 5.118, 14.119], [2.154, 6.694, 19.908], [2.48, 1.442, 21.72], [10.174, 1.449, 21.658], [8.266, 10.198, 14.937], [1.041, 4.945, 20.191], [4.437, 7.884, 11.948], [7.734, 8.448, 21.72], [2.479, 4.942, 21.721], [1.792, 5.154, 14.236], [9.353, 2.166, 15.924], [5.801, 1.368, 18.005], [2.111, 8.726, 16.353], [1.044, 8.443, 20.189], [4.876, 6.7, 19.714], [6.178, 5.084, 18.148], [0.695, 10.26, 15.813], [3.332, 10.337, 16.305], [7.46, 1.253, 15.989], [5.944, 10.104, 15.906], [7.437, 8.511, 15.729], [1.044, 1.444, 20.188], [7.735, 1.446, 21.719], [5.843, 7.146, 15.733], [8.896, 8.182, 17.041], [10.019, 10.227, 17.612], [5.289, 3.334, 17.566], [2.48, 8.445, 21.72], [0.728, 7.031, 15.797], [7.403, 6.697, 19.91], [2.157, 10.195, 19.903], [10.196, 3.404, 17.535], [8.169, 7.676, 13.975], [6.787, 3.282, 16.263], [10.173, 4.95, 21.665], [0.563, 1.613, 14.961], [10.174, 8.446, 21.66], [8.88, 6.696, 21.293], [4.874, 3.203, 19.714], [10.127, 6.698, 19.704], [7.732, 4.947, 21.722], [3.625, 3.193, 21.298], [8.88, 10.196, 21.29], [6.292, 1.447, 20.198], [10.13, 10.198, 19.704], [3.627, 10.193, 21.296], [9.05, 5.007, 17.147], [6.28, 3.844, 14.271], [3.852, 4.97, 17.043], [5.041, 6.638, 17.498], [3.626, 6.693, 21.298], [6.292, 8.448, 20.198], [4.877, 9.966, 17.607], [1.105, 3.239, 16.134], [4.161, 2.495, 16.141], [2.946, 3.981, 15.494], [2.796, 7.718, 14.624], [6.27, 1.798, 14.328], [4.611, 6.705, 14.248], [10.363, 10.117, 10.07], [4.277, 0.896, 14.597], [0.517, 1.429, 18.088], [3.606, 8.148, 17.539], [5.026, 1.271, 12.243], [6.965, 10.112, 10.222], [4.528, 4.69, 14.348], [2.384, 8.565, 12.101], [8.218, 9.575, 13.181], [1.409, 3.584, 13.09], [8.739, 8.678, 11.118]]}, "run_times": ["melt and quench of 2 cells with the learned potential PET-MAD, 64 runs (158 atoms): 1,985 to 5,179 s each on 4 vCPUs (AMD EPYC, Intel Xeon).", "r²SCAN relaxation, 127 runs (158 atoms): 90 to 595 s each on 16 vCPUs (AMD EPYC, Intel Xeon).", "HSE06 single point, 4 runs (158 atoms): 403 to 1,016 s each on 16 vCPUs (AMD EPYC, Intel Xeon)."]}